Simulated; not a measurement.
{"formula": "BaYAgTe3", "space_group": "P2_1/m", "property": "large polarons", "method": {"name": "r²SCAN+rVV10, by Fröhlich's model and Feynman's solution of it, from the band masses, the Born charges and the vibrations at Γ, with the response to a field in r²SCAN", "program": "dft", "known_error": "In our tests on six simple semiconductors and halides, the electrons' coupling lay within 20% of the value that follows from measurements in five (listed by Devreese, arXiv:cond-mat/0004497) and was half of it in CuCl (whose measured phonon we took from memory), and holes, edges of d or f bands and compounds of Pb, Bi or Po weren't tested."}, "notes": ["Spin–orbit coupling is left out. Where an edge is made of the levels of Te, other than s levels, it can change that carrier's mass severalfold, and the other values change with the mass.", "Masses are in electron masses, at the polar phonons' energy from each band edge, and α is the Fröhlich coupling. The model leaves out short-range forces, which can trap a carrier whatever its α.", "Here k is in the reciprocal vectors of the cell that is given.", "The remaining notes are on the crystal's structure and ground state.", "r²SCAN+rVV10 puts Cu's and Ag's filled d levels too high, so such a compound's gap is typically 0.6 to 1.1 eV too narrow, and can close.", "With spin–orbit coupling a gap in r²SCAN+rVV10 is usually too narrow, so it needn't be nearer the real one than the gap without."], "caution": "Some of these results are doubtful; see the notes after them.", "structure": {"cell": {"a": 9.16, "b": 4.489, "c": 10.048, "beta": 105.24}, "sites": [["Ag", "2e", 0.0786, 0.25, 0.0837], ["Ba", "2e", 0.1991, 0.25, 0.7506], ["Y", "2e", 0.6776, 0.25, 0.6593], ["Te", "2e", 0.1018, 0.25, 0.3715], ["Te", "2e", 0.5543, 0.25, 0.3409], ["Te", "2e", 0.7506, 0.25, 0.9733]], "relaxed_in": "r²SCAN+rVV10", "starting_structure": "a calculated one from the Alexandria database"}, "values": {"electron_frohlich_coupling": 1.21, "electron_polaron_binding_meV": 23, "electron_polaron_mass_m_e": 0.54, "hole_frohlich_coupling": 1.34, "hole_polaron_binding_meV": 25, "hole_polaron_mass_m_e": 0.65, "mean_longitudinal_polar_phonon_meV": 19}, "ground_state": {"method": "r²SCAN+rVV10", "program": "dft", "energy_above_hull_meV_per_atom": 8, "magnetic_order": "none"}, "notes_on_the_results": {"notes": ["ε∞ is 7.47 and ε₀ is 14.0, and 1/ε∞ − 1/ε₀, as a mean over directions, is 0.0625. The longitudinal polar modes that screen most lie between 14 and 23 meV.", "Electrons, at the zone-boundary point k = (0, 0, 0.5): the conductivity mass is 0.41, and α uses ⟨√m⟩² = 0.51. Summed over the polar modes, α is 1.21, and with a mean phonon of 19 meV the length √(ħ/2mω) is 20.0 Å. The polaron is bound by 23.2 meV, and its mass is 0.54. With the band's anisotropy, the coupling is taken to add to the polaron's mass as α = 1.49 would in a round band. By direction and band, the masses run from about 0.26 to 3.3 or more, so one mass stands for them only roughly.", "Holes, at Γ: the conductivity mass is 0.47, and α uses ⟨√m⟩² = 0.60. Summed over the polar modes, α is 1.34, and with a mean phonon of 19 meV the length √(ħ/2mω) is 18.5 Å. The polaron is bound by 25.3 meV, and its mass is 0.65. With the band's anisotropy, the coupling is taken to add to the polaron's mass as α = 1.74 would in a round band. By direction and band, the masses run from about 0.21 to 2.1 or more, so one mass stands for them only roughly.", "With so narrow a calculated gap, ε∞ and a light band's mass can be far off, and the polarons' values with them.", "The remaining notes are on the crystal's structure and ground state.", "The crystal lies 8 meV per atom above another structure of this formula, a measured one (COD 1509226) in space group Cmcm."]}, "run_times": {"this_property": ["r²SCAN+rVV10 finite-difference Γ-point phonons with their ground state (12 atoms, 60 k-points): 4.0 min on 16 vCPUs (Intel Xeon).", "r²SCAN DFPT permittivity and Born charges with their ground state (12 atoms, 60 k-points, 240-point k-mesh for the density and further k-points of its own for the field's response): 3.3 min on 16 vCPUs (Intel Xeon).", "r²SCAN+rVV10 single point with band energies, 3 runs (12 atoms, 60 k-points): from 13 s (bands at 10 k-points) to 32 s (bands at 105 k-points) on 16 vCPUs (Intel Xeon), summing to 75 s.", "r²SCAN+rVV10 single point with band energies (12 atoms, 60 k-points, bands at 6 k-points): 28 s on 4 vCPUs (Intel Xeon).", "Together these used 2.3 vCPU-hours."]}}